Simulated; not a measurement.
{"formula": "MnRu5Ga6", "space_group": "Immm", "property": "altermagnetism and spin splitting", "method": {"name": "r²SCAN", "program": "dft", "known_error": "Its classing of a given order agreed with a second analysis for all 137 antiferromagnets in our tests, so it is as sure as the calculated order and structure."}, "notes": ["The remaining notes are on the crystal's structure and ground state.", "r²SCAN can give a metal moments that are too large, or that the real one lacks, and can choose the wrong order."], "structure": {"cell": {"a": 4.229, "b": 6.078, "c": 12.718}, "sites": [["Mn", "2a", 0, 0, 0], ["Ru", "2d", 0.5, 0, 0.5], ["Ru", "4i", 0, 0, 0.3304], ["Ru", "4j", 0.5, 0, 0.1507], ["Ga", "4h", 0, 0.2293, 0.5], ["Ga", "8l", 0, 0.2598, 0.1726]], "relaxed_in": "r²SCAN", "starting_structure": "a calculated one from the Alexandria database"}, "values": {"is_altermagnet": false, "largest_spin_moment_within_a_sphere_μB": 3.68}, "ground_state": {"method": "r²SCAN", "program": "dft", "energy_above_hull_meV_per_atom": 11, "magnetic_order": "antiferromagnetic"}, "notes_on_the_results": {"notes": ["In the calculated order, spins are opposed in all of the Mn–Mn pairs at 4.23 Å and in all at 6.08 Å. The real crystal's pattern can be another.", "It isn't an altermagnet, since a translation takes one spin's atoms to the other's, which makes the two spins' bands the same at every k-point. None of the orders that were searched is one."]}}